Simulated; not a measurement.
{"formula": "HfRh2", "space_group": "Pnma", "property": "orbital make-up of the electronic states", "method": {"name": "r²SCAN, with Löwdin's projections of the states", "program": "our DFT code", "known_error": "In our tests on 61 crystals, our DFT code and VASP agreed within 0.05 eV on a centre and 1 point on a share nine times in ten, but another choice of orbitals often changes a share by 10 to 60% of itself, and typically moves a centre by 0.1 eV, or by 0.3 for an early metal's d and 0.7 for a metal's p."}, "notes": ["Our DFT code projects the states on free atoms' orbitals, made orthogonal by Löwdin's method, and our own script averages over energy, so counts and shares are approximate.", "A shell's centre is the mean energy of the middle 80% of its filled states, over all its element's atoms, and its marks are the means around their 10% and 90% points. Its count includes its share of the bonds, so a formally empty shell has one too.", "Energies are from the Fermi level, and states are counted down to −12 eV, or −17 for Hf 5d. A shell may have gaps between its marks, so its centre is a mean and needn't be a level. Weight in a distant band can pull a mark far out, and the centre too.", "Densities of states are of both spins, and are converged to about 5%, except beside narrow peaks and in dips. Those at the Fermi level are averaged over about 0.1 eV, so beside a steep edge they take in its tail.", "The rest of the states lies in shells that aren't named, such as most elements' outer s, or in no orbital, as between the atoms. Most metals' empty p shells aren't projected on, so their neighbours' counts and shares take in part of that weight.", "These states are calculated without spin–orbit coupling, which would split Hf 5d."], "caution": "The crystal's structure or ground state is in some doubt; see the notes after the results.", "structure": {"cell": {"a": 5.462, "b": 4.283, "c": 8.112}, "sites": [["Hf", "4c", 0.1844, 0.25, 0.1061], ["Rh", "4c", 0.0499, 0.25, 0.7738], ["Rh", "4c", 0.1702, 0.25, 0.4372]], "relaxed_in": "r²SCAN", "starting_structure": "a calculated one from the Open Quantum Materials Database"}, "values": {"filled_shells": {"Hf 5d": {"electrons_per_atom": 2.8, "centre_eV": -3.05, "lower_mark_eV": -4.8, "upper_mark_eV": -0.9}, "Rh 4d": {"electrons_per_atom": 8.3, "centre_eV": -2.63, "lower_mark_eV": -4.5, "upper_mark_eV": -0.8}}, "states_at_the_fermi_level_per_eV_per_atom": 0.55, "mean_states_per_eV_per_atom_in_ranges_from_the_fermi_level": {"−1.5 to 0 eV": 1.09, "−0.3 to 0 eV": 0.73, "0 to 0.3 eV": 0.35, "0 to 1.5 eV": 0.43}, "shares_at_the_fermi_level_percent": {"Rh 4d": 83, "Hf 5d": 9, "the rest": 8}, "states_at_the_fermi_level_per_eV_per_atom_of_its_element": {"Hf 5d": 0.15, "Rh 4d": 0.69}}, "ground_state": {"method": "r²SCAN", "program": "our DFT code", "energy_above_hull_meV_per_atom": 19, "magnetic_order": "none"}, "notes_on_the_results": {"notes": ["Within 1.5 eV of the Fermi level the density of states, per eV and atom and averaged over about 0.1 eV, is highest (1.58) at −1.30 eV. Within 1.5 eV of the Fermi level it is lowest (0.30) at the upper end of that range.", "The remaining notes are on the crystal's structure and ground state.", "Another structure of this formula, one from Alexandria in space group Cmmm, lies 13 meV per atom below the crystal."]}, "run_times": {"this_property": ["Our DFT code, r²SCAN single point with density of states (12 atoms, 280 k-points, 1,440-point k-mesh for the density of states): 52 s on 16 vCPUs (Intel Xeon)."]}}